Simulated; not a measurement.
{"formula": "Cd2GeAs4", "space_group": "Pnma", "property": "a calculation that gave no result", "of": {"calculation": "band gap's change with temperature"}, "method": {"name": "the non-adiabatic theory of Allen, Heine and Cardona, with r²SCAN's electrons and harmonic phonons from displaced atoms in a supercell", "program": "VASP 6.6.1, and our DFT code for the ground state and the response to a field"}, "caution": "Some of these results are doubtful; see the notes after them.", "structure": {"cell": {"a": 7.292, "b": 7.466, "c": 12.738}, "sites": [["Cd", "8d", 0.0948, 0.021, 0.1298], ["Ge", "4c", 0.4184, 0.25, 0.9184], ["As", "4c", 0.0942, 0.25, 0.9622], ["As", "4c", 0.1103, 0.25, 0.4219], ["As", "8d", 0.0439, 0.5108, 0.6749]], "relaxed_in": "r²SCAN", "starting_structure": "a measured one from the Crystallography Open Database"}, "ground_state": {"method": "r²SCAN", "program": "our DFT code", "energy_above_hull_meV_per_atom": 2, "magnetic_order": "none"}, "notes_on_the_results": {"notes": ["In r²SCAN a phonon branch is imaginary or nearly so between the wave vectors that were calculated. Either the crystal is close to a distortion or the interpolation fails, and harmonic averages can't be trusted. A second run, in a wider supercell, could outlast the 20 hours that a run is given here.", "The gap is narrower than any on which the supercell's one wave vector has been tested, so that may screen the vibrations wrongly.", "The remaining notes are on the crystal's structure and ground state.", "In r²SCAN, a gap as narrow as this crystal's is often half the real one, or less."]}, "run_times": {"this_calculation": ["Our DFT code, r²SCAN DFPT permittivity and Born charges with their ground state (28 atoms, 75 k-points, 196-point k-mesh for the density and further k-points of its own for the field's response): 18 min on 16 vCPUs (AMD EPYC).", "The learned potential PET-OMAD, relaxation, and quasi-harmonic phonons in supercells (28-atom unit cell): 8.9 min on 4 vCPUs (AMD EPYC).", "Our DFT code, r²SCAN single point, 7 runs (28 atoms, 75 k-points): 17 to 19 s each on 16 vCPUs (AMD EPYC), summing to 2.1 min.", "Our DFT code, r²SCAN single point with band energies, 7 runs (28 atoms, 36 k-points, bands at 35 k-points): 28 to 35 s each on 16 vCPUs (AMD EPYC), summing to 3.7 min.", "The learned potential PET-MAD, relaxation, and quasi-harmonic phonons in supercells (28-atom unit cell): 8.0 min on 4 vCPUs (Intel Xeon)."]}}